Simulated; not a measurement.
{"formula": "ScZrRh6", "space_group": "P6_3/mmc", "property": "plasma frequency and Fermi velocity", "method": {"name": "r²SCAN", "program": "The DFT code and BoltzTraP2 26.3.1", "known_error": "In our tests on 28 metals, its plasma frequencies missed the measured ones by 13% in the median and were mostly too high, most of all in the magnets Fe and FeSn, at 1.7 and 2.6 times the measured."}, "notes": ["The sums over the Fermi surface are at 300 K, without spin–orbit coupling. The plasma frequency is Drude's, unscreened. All electrons are taken to have one mean free path λ, which isn't calculated. Correlations that make electrons heavier are left out."], "caution": "Some of these results are doubtful; see the notes after them.", "structure": {"cell": {"a": 5.567, "c": 8.967}, "sites": [["Sc", "2c", "1/3", "2/3", 0.25], ["Zr", "2a", 0, 0, 0], ["Rh", "6g", 0.5, 0, 0], ["Rh", "6h", 0.8292, 0.6584, 0.25]], "relaxed_in": "r²SCAN", "starting_structure": "a calculated one, made by putting other elements into a structure from the Materials Project or the Crystallography Open Database and relaxing it with the learned potential PET-OMat"}, "values": {"plasma_frequency_eV": 4.44, "rms_fermi_velocity_1e5_m_per_s": 3.33, "resistivity_times_mean_free_path_1e-16_ohm_m2": 9.66, "lowest_plasma_frequency_eV": 4.31, "highest_plasma_frequency_eV": 4.5, "resistivity_times_mean_free_path_along_best_axis_1e-16_ohm_m2": 8.78, "resistivity_times_mean_free_path_along_worst_axis_1e-16_ohm_m2": 10.2}, "ground_state": {"method": "r²SCAN", "program": "dft", "energy_above_hull_meV_per_atom": 34, "magnetic_order": "none"}, "notes_on_the_results": {"notes": ["The plasma frequency is 4.50 eV in the ab plane and 4.31 along c, with a root mean square of 4.44. On their own k-mesh, these sums have 1.02 states per eV and atom at the Fermi level.", "The resistivity times λ is 10.2 × 10⁻¹⁶ Ω m² in the ab plane and 8.78 along c, with a harmonic mean of 9.66.", "A check of the slopes at some points suggests that the interpolation makes the plasma frequency about 3% too low.", "The remaining notes are on the crystal's structure and ground state.", "Another structure of this formula, one built by analogy with a form of UScRh₆, in space group P4/mmm, lies 33 meV per atom below the crystal."]}, "run_times": {"this_property": ["r²SCAN single point with band energies, 31 runs (16 atoms, 245 k-points): from 11 s (bands at 48 k-points) to 83 s (bands at 624 k-points) on 16 vCPUs, summing to 26 min.", "BoltzTraP2, band interpolation and Boltzmann transport, 6 runs (16 atoms): from 3 s (16 bands, 48 irreducible k-points) to 89 s (16 bands, 3,120 irreducible k-points) on 4 vCPUs (AMD EPYC), summing to 2.0 min.", "BoltzTraP2, band interpolation and Boltzmann transport (16 atoms, 16 bands, 8,976 irreducible k-points): 8.0 min on 32 vCPUs (AMD EPYC).", "Together these used 11 vCPU-hours."]}}